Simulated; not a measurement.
{"formula": "Rb2Rh2US6", "space_group": "C2/m", "property": "orbital make-up of the electronic states", "method": {"name": "r²SCAN, with Löwdin's projections of the states", "program": "our DFT code", "known_error": "In our tests on 61 crystals, our DFT code and VASP agreed within 0.05 eV on a centre and 1 point on a share nine times in ten, but another choice of orbitals often changes a share by 10 to 60% of itself, and typically moves a centre by 0.1 eV, or by 0.3 for an early metal's d and 0.7 for a metal's p."}, "notes": ["Our DFT code projects the states on free atoms' orbitals, made orthogonal by Löwdin's method, and our own script averages over energy, so counts and shares are approximate.", "A shell's centre is the mean energy of the middle 80% of its filled states, over all its element's atoms, and its marks are the means around their 10% and 90% points. Its count includes its share of the bonds, so a formally empty shell has one too.", "Energies are from the valence-band top, and states are counted down to −12 eV, or −17 for Rb 4p, U 6d and S 3p. A shell may have gaps between its marks, so its centre is a mean and needn't be a level. Weight in a distant band can pull a mark far out, and the centre too.", "In reality the 5f states of U are much changed by spin–orbit coupling and by correlation, which are left out, so their figures are only a rough guide.", "The shares of the highest filled and the lowest empty state are means over any states that are degenerate with them. Those within 0.3 eV can differ, since a flatter band nearby can outweigh that state.", "The rest of the states lies in shells that aren't named, such as most elements' outer s, or in no orbital, as between the atoms. Most metals' empty p shells aren't projected on, so their neighbours' counts and shares take in part of that weight.", "The d shell of U is wide enough to take in part of the neighbours' states, so its weight in the filled states can be too high.", "These states are calculated without spin–orbit coupling, which would split Rb 4p.", "The remaining notes are on the crystal's structure and ground state.", "A partly filled 5f shell has several states in r²SCAN, and a calculation can end in one that is up to 0.1 eV per atom above the lowest, with another gap and another ranking of the magnetic orders.", "The ground state's moments on uranium are the spins alone, without the orbital moments that spin–orbit coupling brings. The real moments on uranium, and their order, may be quite different, or they may vanish.", "r²SCAN puts the filled 5f levels of uranium too high and the empty ones too low, so the real gap may be much wider than r²SCAN's.", "The ground state's two gaps alone don't show whether spin–orbit coupling has inverted the bands.", "r²SCAN can choose the wrong magnetic order, or give one to a crystal that really has none."], "structure": {"cell": {"a": 6.161, "b": 10.976, "c": 8.132, "beta": 103.75}, "sites": [["Rb", "4g", 0, 0.1594, 0], ["Rh", "4h", 0, 0.3344, 0.5], ["U", "2c", 0, 0, 0.5], ["S", "4i", 0.315, 0, 0.3218], ["S", "8j", 0.235, 0.1835, 0.6747]], "relaxed_in": "r²SCAN", "starting_structure": "a calculated one from the Alexandria database"}, "values": {"filled_shells": {"Rb 4p": {"electrons_per_atom": 6.0, "centre_eV": -12.16, "lower_mark_eV": -12.9, "upper_mark_eV": -11.9}, "Rh 4d": {"electrons_per_atom": 7.8, "centre_eV": -3.08, "lower_mark_eV": -5.2, "upper_mark_eV": -1.1}, "U 6d": {"electrons_per_atom": 2.4, "centre_eV": null, "lower_mark_eV": null, "upper_mark_eV": -1.9}, "U 5f": {"electrons_per_atom": 3.0, "centre_eV": -0.67, "lower_mark_eV": -2.9, "upper_mark_eV": 0.0}, "S 3p": {"electrons_per_atom": 4.5, "centre_eV": -3.5, "lower_mark_eV": -5.4, "upper_mark_eV": -1.4}}, "shares_within_0.3_eV_of_the_valence_band_top_percent": {"U 5f": 83, "S 3p": 8, "Rh 4d": 6, "the rest": 2}, "shares_within_0.3_eV_of_the_conduction_band_bottom_percent": {"U 5f": 43, "Rh 4d": 25, "S 3p": 22, "U 6d": 2, "the rest": 8}, "shares_of_the_highest_filled_state_percent": {"U 5f": 83, "S 3p": 11, "Rh 4d": 4, "the rest": 2}, "shares_of_the_lowest_empty_state_percent": {"U 5f": 42, "Rh 4d": 29, "S 3p": 16, "U 6d": 2, "the rest": 11}}, "ground_state": {"method": "r²SCAN", "program": "our DFT code", "energy_above_hull_meV_per_atom": 13, "magnetic_order": "antiferromagnetic"}, "notes_on_the_results": {"notes": ["Part of U 6d lies far down, among the s bands, which pull its lower mark down to −13.5 eV, and can pull its centre too, which comes out at −5.60 eV, so neither is given as a value.", "The highest energy at which Rb 4p holds most of the states is −11.78 eV, and the next band begins 5.70 eV above that."]}, "run_times": {"this_property": ["Our DFT code, r²SCAN single point with density of states (22 atoms, 60 k-points, 378-point k-mesh for the density of states, spin-polarised): 6.8 min on 16 vCPUs (Intel Xeon)."]}}